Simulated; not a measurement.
{"formula": "La2Cu3AuSn4", "space_group": "P-4m2", "property": "Bader charges", "method": {"name": "r²SCAN, with Bader's analysis of the density", "program": "our DFT code", "known_error": "In our tests on over 100 crystals, our DFT code's and VASP's mean charges of an element differed by 0.01 e in the median, and by about 0.3 e at most, in perchlorates, where our DFT code's match a calculation with all the electrons."}, "notes": ["Sites are numbered by element in the order of the structure's list, and are given only where an element's atoms differ by 0.05 e or more.", "A Bader charge is not an oxidation state: in a salt it's usually smaller, and in an alloy it also counts how the atoms share the space.", "Our own script averages the atoms' charges, and gives any maximum of the density on a bond between two like atoms of a non-metal or metalloid to those atoms.", "Electrons between the atoms, as in an electride, count as an atom's unless the density has a maximum there.", "The values leave out spin–orbit coupling."], "structure": {"cell": {"a": 4.556, "c": 10.686}, "sites": [["La", "2g", 0, 0.5, 0.2448], ["Cu", "1a", 0, 0, 0], ["Cu", "2g", 0, 0.5, 0.6276], ["Au", "1b", 0.5, 0.5, 0], ["Sn", "1c", 0.5, 0.5, 0.5], ["Sn", "1d", 0, 0, 0.5], ["Sn", "2g", 0, 0.5, 0.8648]], "relaxed_in": "r²SCAN", "starting_structure": "a calculated one from the Alexandria database"}, "values": {"mean_charges_e": {"La": 1.53, "Cu": -0.4, "Au": -1.05, "Sn": -0.2}, "charges_of_unlike_sites_e": {"Cu1": -0.25, "Cu2": -0.48, "Sn1": -0.23, "Sn2": -0.24, "Sn3": -0.17}, "mean_basin_volumes_Å3": {"La": 23.7, "Cu": 17.1, "Au": 24.9, "Sn": 24.6}}, "ground_state": {"method": "r²SCAN", "program": "our DFT code", "energy_above_hull_meV_per_atom": 5, "magnetic_order": "none"}, "run_times": {"this_property": ["Our DFT code, r²SCAN single point with Bader charges (10 atoms, 384 k-points): 51 s on 4 vCPUs (AMD EPYC)."]}}